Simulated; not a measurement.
{"formula": "K3Na3PbCl8", "space_group": "R-3m", "property": "band gap", "method": {"name": "HSE06, without phonons or spin–orbit coupling, but for the values that name the coupling", "program": "dft", "known_error": "In our tests on ten halides of Tl or Pb, HSE06 without spin–orbit coupling missed the measured gap by 0.3 eV on average, either way."}, "notes": ["HSE06's band edges were sought on its k-mesh, at points where the ground state's bands lie at or near their edges, and where its own levels pointed to a narrower gap. So a place that symmetry doesn't fix is usually taken from those bands, and is only rough.", "The change that spin–orbit coupling makes to the gap is from HSE06 made self-consistent with it.", "In our tests on five halides of Tl or Pb, HSE06's gap with the coupling was 0.4 to 1.0 eV narrower than the measured one.", "Coordinates of k are in the reciprocal axes of the conventional cell."], "values": {"band_gap_eV": 4.99, "gap_type": "indirect", "valence_top_at": "near k = (0.23, 0.38, 1)", "conduction_bottom_at": "zone-boundary point k = (0, 0, 1.5)", "least_direct_gap_eV": 5.27, "least_direct_gap_at": "zone-boundary point k = (0, 0, 1.5)", "band_gap_with_spin_orbit_eV": 4.43, "least_direct_gap_with_spin_orbit_eV": 4.65}, "structure": {"cell": {"a": 8.216, "c": 21.304}, "sites": [["K", "9d", 0.5, 0, 0.5], ["Na", "9e", 0.5, 0, 0], ["Pb", "3a", 0, 0, 0], ["Cl", "6c", 0, 0, 0.2598], ["Cl", "18h", 0.1689, 0.8311, 0.0743]], "relaxed_in": "r²SCAN+rVV10", "starting_structure": "a calculated one from the Alexandria database"}, "ground_state": {"method": "r²SCAN+rVV10", "program": "dft", "energy_above_hull_meV_per_atom": 37, "band_gap_eV": 4.4, "band_gap_with_spin_orbit_eV": 3.84, "magnetic_order": "none"}, "run_times": {"this_property": ["HSE06 single point with band energies, 2 runs (15 atoms): 11 s (16 k-points, bands at 3 k-points) and 14 s (2×2×2 k-mesh, bands at 1 k-point) on 16 vCPUs.", "HSE06+SOC single point with band energies (15 atoms, 2×2×2 k-mesh, bands at 1 k-point): 28 s on 16 vCPUs (AMD EPYC).", "Together these used 14 vCPU-minutes."]}}